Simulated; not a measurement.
{"formula": "B4C", "space_group": "Cm", "property": "relaxed structure and ground state", "method": {"name": "r²SCANh", "program": "dft", "in_general": "The crystal is relaxed with density functional theory in a plane-wave PAW code, using r²SCANh, a hybrid of r²SCAN with a tenth of exact exchange, with spin. DFT starts from a learned potential's guess (PET-MAD or PET-OMat) where that lies near the starting structure, and from the starting structure too where the guess goes far. A few collinear magnetic orders are tried wherever a moment survives, and the relaxation keeps the starting symmetry unless such an order lowers it. All this is at 0 K, for perfectly ordered crystals, without zero-point energy, spin–orbit coupling, a Hubbard U or long-range dispersion forces. Here r²SCAN relaxes each crystal first and searches its magnetic orders. r²SCANh then relaxes it again on a coarser k-mesh, and its energy is corrected to the usual mesh by the change that r²SCAN shows between the two. That leaves an error of about 2 meV per atom in an insulator, and up to 20 in a metal. Where both functionals give a crystal no moments and a gap of over 0.15 eV, and r²SCAN shows that the coarser mesh displaces its structure, that is corrected in the same way.", "caveats": ["Real boron carbide has mostly B₁₁C icosahedra and C–B–C chains, and is rhombohedral because the C takes different places in different icosahedra. In this ordered monoclinic model it always takes the same."]}, "structure": {"cell": {"a": 8.737, "b": 5.586, "c": 5.037, "beta": 118.8}, "sites": [["B", "2a", 0, 0, 0], ["B", "2a", 0.1853, 0, 0.6572], ["B", "2a", 0.3835, 0, 0.6314], ["B", "2a", 0.694, 0, 0.8084], ["B", "4b", 0.0249, 0.1624, 0.3241], ["B", "4b", 0.1328, 0.2567, 0.1186], ["B", "4b", 0.251, 0.2543, 0.5143], ["B", "4b", 0.3567, 0.1609, 0.3041], ["C", "2a", 0.1965, 0, 0.9947], ["C", "2a", 0.573, 0, 0.9236], ["C", "2a", 0.8177, 0, 0.7008]], "relaxed_in": "r²SCANh", "starting_structure": "a calculated one from the Materials Project", "before_relaxation": {"space_group": "Cm", "cell": {"a": 8.755, "b": 5.594, "c": 5.046, "beta": 118.8}, "sites": [["B", "2a", 0, 0, 0], ["B", "2a", 0.1852, 0, 0.6566], ["B", "2a", 0.3833, 0, 0.631], ["B", "2a", 0.6939, 0, 0.8082], ["B", "4b", 0.0248, 0.1625, 0.3239], ["B", "4b", 0.1327, 0.2569, 0.1184], ["B", "4b", 0.2509, 0.2544, 0.5141], ["B", "4b", 0.3566, 0.161, 0.3039], ["C", "2a", 0.1964, 0, 0.9943], ["C", "2a", 0.5729, 0, 0.9228], ["C", "2a", 0.8176, 0, 0.7012]]}}, "values": {"volume_Å3_per_atom": 7.18, "density_g_per_cm3": 2.56, "formation_energy_eV_per_atom": -0.132, "band_gap_eV": 3.8, "least_direct_gap_eV": 4.12, "magnetic_order": "none"}, "notes_on_the_results": {"notes": ["Relaxed B₄C: space group Cm, 15 atoms in the primitive cell, 7.18 Å³ per atom, 2.56 g/cm³", "Neighbours: B1 and B6 have 2 C at 1.58 to 1.76 Å and 4 B at 1.75 to 1.80 Å. B2, B3 and B7 have 1 C at 1.60 to 1.66 Å and 5 B at 1.75 to 1.83 Å. B4 has 2 C at 1.42 and 1.43 Å (179° apart). B5 has 6 B at 1.73 to 1.83 Å. B8 has 5 B (1 at 1.73, 2 at 1.79 and 2 at 1.80 Å) and 1 C at 1.76 Å. C1 has 6 B (1 at 1.66, 1 at 1.73 and 4 at 1.76 Å). C2 and C3 have 4 B at 1.42 to 1.61 Å.", "Formation energy: −0.132 eV per atom, from α-rhombohedral B (space group R-3m) and graphite (space group P6_3/mmc).", "Magnetism: no moments.", "r²SCAN had relaxed the crystal to 7.22 Å³ per atom.", "Band gap (r²SCANh): 3.80 eV, indirect, from the zone-boundary point k = (1, 0, 0) to the zone-boundary point k = (0, 0, 0.5). The least direct gap is 4.12 eV, at the zone-boundary point k = (1, 0, 0). On this structure r²SCAN's gap is 3.22 eV, and its least direct gap is 3.48 eV. Here k is in the reciprocal axes of the conventional cell."]}, "run_times": {"this_calculation": ["The learned potential PET-MAD, first guess at the structure, which DFT may not use (15 atoms): 10 s on 4 vCPUs (AMD EPYC).", "r²SCAN single point, 2 runs (15 atoms): 2 s (3×3×3 k-mesh) and 24 s (80 k-points, spin-polarised) on 4 vCPUs (Intel Xeon).", "r²SCAN single point, 2 runs (15 atoms, 392 k-points): 5 to 22 s each on 16 vCPUs.", "r²SCAN relaxation (15 atoms, 80 k-points, 6 steps): 49 s on 4 vCPUs (Intel Xeon).", "r²SCANh relaxation (15 atoms, 3×3×3 k-mesh, 4 steps): 69 s on 16 vCPUs (AMD EPYC).", "r²SCAN single point with band energies (15 atoms, 80 k-points, bands at 151 k-points): 23 s on 16 vCPUs (Intel Xeon).", "r²SCAN single point with band energies (15 atoms, 80 k-points, bands at 22 k-points): 5 s on 4 vCPUs (Intel Xeon).", "r²SCANh single point with band energies (15 atoms, 60 k-points, bands at 4 k-points): 22 s on 16 vCPUs (AMD EPYC).", "Together these used 44 vCPU-minutes."]}}